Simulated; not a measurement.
{"title": "A matched pair for the selective deposition of P-doped Si: PH₂(tBu), with no inhibitor, on bare Si and on HfO₂", "precursor": "PH₂(tBu) [(tert-butyl)phosphine]", "series": ["Selective deposition: each precursor, with no inhibitor, on two surfaces. The first is bare Si(100), with buckled dimers (p(2×2)), and the second is amorphous HfO₂ with 6.7 OH per nm²", "Selective deposition: PH₂(tBu) [(tert-butyl)phosphine], with no inhibitor, on two surfaces. The first is bare Si(100), with buckled dimers (p(2×2)), and the second is each member in turn"], "method": "Plane-wave PAW DFT, on periodic slabs. Learned potentials quenched any glass and proposed the poses and paths, and r²SCAN+rVV10 refined the lowest, so it gives the structures, bond lengths and charges. The other functionals' energies are single points on those structures, with hybrids only where the slab has a gap. A lower pose or path may exist, and only a few sorts of first reaction were searched.", "known_errors": "Such calculations failed our test of whether they predict a measured selectivity. A kinetic rule, which we fixed beforehand, turned their energies into a call of growth on one surface, on the other, or with no selectivity. It was right for 22 of 50 published cases (44%), where always saying “no selectivity” is right for 25. Of the 25 selective cases it got 6 and had 3 backwards, and it called 9 of the other 25 selective. Where all the functionals agreed it was right for 19 of 38. On 24 further cases it got 11, as does that same guess. This tests the slabs, the energies and that rule together, and says nothing of any one energy's accuracy. The simpler comparisons of rates that are given here weren't tested themselves, and neither they nor the methods' agreement should be read as a forecast of whether or where a film grows. Each surface is one small, ideal patch, which is taken to stay as it is. A rate is that of the most reactive site that was found, however scarce, so a face with few such sites can seem as reactive as one with many. Steps, grain boundaries, dirt, later reactions, the precursor's decomposition in the gas and the growth of nuclei are left out, so a ratio of first steps' rates isn't a film's selectivity. This method's transition states missed our check against measurements: r²SCAN+rVV10 put 18 of 19, mostly of small molecules on silicon and metals, lower against the gas than experiments do, and was off by 0.38 eV on average (76% of their mean size, or 3.7 decades in a rate at 250 °C), and rev-vdW-DF2 by 0.30 eV (59%). A second check judged r²SCAN+rVV10's mean errors by pass marks that we fixed beforehand. Its measurements are mostly of small molecules, and its desorptions mostly of weakly bound ones, near 200 K. The 55 free-energy barriers to desorption from metals were 22% off, mostly too high, which passes, but is no better than guessing one value for all (rev-vdW-DF2 was 30% off, mostly too low, and misses). Without Au and Ag r²SCAN+rVV10's error is 32%, which would miss. The 31 on bare oxides and graphite were 18% off, which passes (rev-vdW-DF2 was 29% off, and misses). The 20 prefactors of desorption were 1.5 decades off, mostly too high, which only just passes, but is no better than guessing one value for all. The 16 free-energy barriers to a first reaction on metals were 26% off, mostly too low, which misses (rev-vdW-DF2 was 26% off, mostly too low, and misses). The 14 free-energy barriers to a layer's decomposition on metals were 51% off, mostly too high, which misses, and is no better than guessing one value for all (rev-vdW-DF2 was 50% off, and misses). The worst was four times too high, in a perfect layer that left its fragments no free site, and 3 more layers gave no value. The 10 chances that a precursor reacts at a collision were 4.2 decades off, too high in 8, which misses, and is no better than guessing one value for all (rev-vdW-DF2 was 4.0 decades off, too high in 8, and misses). About half of those references are our estimates from the dose that saturates a face, whereas the calculation is for its best site. The 12 chances that H₂ or CH₄ reacts at a collision with a metal were 1.6 decades off, too high in 12, which passes (rev-vdW-DF2 was 1.0 decades off, too high in 10, and passes). The 43 full layers' densities were 27% off, which misses. On metals the outcome was right for 42 of 43 molecules that react on heating, and 18 of 27 that leave whole, which misses. Another 5 of its slowest cases hadn't ended. No rate was checked for a precursor of Mo, Ru or Hf, on a native oxide, or for any precursor on a layer.", "definitions": "Energies are electronic ones, in eV, with no zero-point term. A binding energy, a top and a reaction energy count from the surface and the molecule apart, and are negative where they lie lower. A reaction's top is its highest saddle, or what stands in for one, and its products may lie higher still. Its barrier is that top above the whole molecule's bound state, as it's given. No barrier was searched between that state and the gas or a path's start, so the desorption barrier is taken as the binding's size. A reaction's values are those of the site where its path was followed, and its product may lie lower at another. A table of the fastest reaction's rates takes each method's own fastest at each temperature. A star marks what is bound to the surface, and ·H a molecule or ligand that has taken up a hydrogen.", "rates": {"about": "Rates are by transition-state theory, from each named method's energies on r²SCAN+rVV10's structures, with a value for each temperature. The spread is the range of the methods' logarithms. rev-vdW-DF2 and optB88-vdW are close kin, so their agreement shows little. Gases are ideal, with their translation, rigid rotation, symmetry number and spin. Calculated vibrations are r²SCAN+rVV10's harmonic ones, of the whole molecule and of the surface's light atoms that it engages. A small imaginary one counts as real, and any under 50 cm⁻¹ is raised to that. Estimated vibrations come from a rule of ours, which turns a gas's rigid motions into soft vibrations and is fitted to calculated ones, so their prefactors are only typical ones. On 919 calculated states, most of them outside that fit, it misses the free energy's thermal part by 12% on average (about 13-fold in a rate at 280 °C), and by far more with bulky ligands, so it's shifted to match a like calculated state where there is one. Every site is taken to cover 0.2 nm², to match the calculated one, to ignore its neighbours and to trap each molecule that strikes it while it's empty. Desorption follows from that by detailed balance. “At once” marks a constant over kT/h, about 10¹³ s⁻¹, where this theory fails and no spread is given. A reaction's rate is how fast an unreacted site is converted for good, if that were its only reaction. A product can fall back until its by-product leaves, or until a further step uses it up, which is assumed to take a second. Only the time that a site spends unreacted is counted, so a rate can exceed that step's. The rate includes the wait for a molecule, so it can't exceed the collisions, and methods that all reach that limit may still differ on the barrier. Tunnelling, other conformers and a weakly bound molecule's free gliding are left out, so the spread isn't the whole error. These are single steps on an ideal face, and not rates of growth.", "celsius": [400, 500, 600], "pressures_Pa": {"precursor": 10}}, "surfaces": {"bare Si": {"is": "bare Si(100), with buckled dimers (p(2×2))", "note": "The p(2×2) buckling stands in for the real face's closely related c(4×2).", "slab's_band_edges_from_the_vacuum_eV": {"r²SCAN+rVV10": {"highest_filled": -5.35, "lowest_empty": -4.9}, "HSE06-D3(BJ)": {"highest_filled": -5.51, "lowest_empty": -4.7}}}, "HfO₂": {"is": "amorphous HfO₂ with 6.7 OH per nm²", "note": "This is one patch of 1.2 nm² of one glass, whose sites differ from each other and from other patches'.", "slab's_band_edges_from_the_vacuum_eV": {"r²SCAN+rVV10": {"highest_filled": -5.69, "lowest_empty": -1.4}, "HSE06-D3(BJ)": {"highest_filled": -6.39, "lowest_empty": -1.07}}}}, "precursor_on_the_clean_surfaces": {"bare Si": {"cell": "1.18 nm², 72 atoms before the gas, 2×2 k-points and 510 eV", "doubts": ["Scissions were searched for within a row of dimers. One across the trough between two rows is given only if a pose fell that way, and its top might be lower, as one molecule's was by 0.25 eV."], "whole_molecule": {"held_by": "1 bond between its P and the face's Si", "shortest_distances_Å": {"its P to the face's Si": 2.29}, "binding_energy_eV": {"r²SCAN+rVV10": -1.79, "rev-vdW-DF2": -1.61, "optB88-vdW": -1.69, "HSE06-D3(BJ)": -2.0, "spread": "0.39 eV (22%)"}, "vibrations": "calculated", "desorption": {"log10_prefactor_per_second_at_500_C": 16.9, "log10_rate_constant_per_second": {"r²SCAN+rVV10": [4.7, 6.3, 7.5], "rev-vdW-DF2": [6.1, 7.5, 8.6], "optB88-vdW": [5.5, 7.0, 8.1], "HSE06-D3(BJ)": [3.2, 5.0, 6.3], "spread": [2.9, 2.5, 2.3]}}}, "fastest_reaction_by_r²SCAN+rVV10_at_500_C": {"equation": "PH₂(tBu) → PH(tBu)* + H*", "doubts": ["Some of these results are doubtful; see the notes after them."], "sort": "scission of its P–H bond", "lengths_at_its_top_Å": {"P–H, parting": 1.76, "P–Si, forming": 2.26, "H–Si, forming": 1.82}, "barrier_eV": {"r²SCAN+rVV10": 0.53, "rev-vdW-DF2": 0.49, "optB88-vdW": 0.53, "HSE06-D3(BJ)": 0.66, "spread": "0.17 eV (32%)"}, "top_eV": {"r²SCAN+rVV10": -1.27, "rev-vdW-DF2": -1.11, "optB88-vdW": -1.16, "HSE06-D3(BJ)": -1.34, "spread": "0.23 eV (18%)"}, "reaction_energy_eV": {"r²SCAN+rVV10": -2.37, "rev-vdW-DF2": -1.96, "optB88-vdW": -2.12, "HSE06-D3(BJ)": -2.4, "spread": "0.44 eV (19%)"}, "vibrations": "calculated", "log10_prefactor_per_second_at_500_C": 13.0, "notes_on_the_results": {"doubts": ["By r²SCAN+rVV10 at 500 °C its product mostly falls back, so its rate rests on the assumed further step, and would be higher if that is quicker.", "Its reaction energy is that of a lower form of the product, to which no way was calculated."]}}, "other_reactions": [{"equation": "PH₂(tBu) → PH₂* + tBu*", "doubts": ["Some of these results are doubtful; see the notes after them."], "r²SCAN+rVV10": {"top_eV": -0.23, "reaction_energy_eV": -2.92}, "notes_on_the_results": {"doubts": ["Its saddle is that of one stage of the reaction, and wasn't joined to the reactants and the product, so a higher one may lie on the way."]}}]}, "HfO₂": {"cell": "1.19 nm², 105 atoms before the gas, 1×1 k-points and 540 eV", "whole_molecule": {"held_by": "1 bond between its P and the face's Hf", "shortest_distances_Å": {"its P to the face's Hf": 2.91}, "bader_charge_of_the_bound_molecule_e": 0.07, "binding_energy_eV": {"r²SCAN+rVV10": -1.01, "rev-vdW-DF2": -0.88, "optB88-vdW": -1.08, "HSE06-D3(BJ)": -1.22, "ωB97M-V": -1.07, "spread": "0.34 eV (34%)"}, "vibrations": "calculated", "desorption": {"log10_prefactor_per_second_at_500_C": 16.6, "log10_rate_constant_per_second": {"r²SCAN+rVV10": [11.1, 11.7], "rev-vdW-DF2": [11.2, 11.9, 12.5], "optB88-vdW": [9.7, 10.6, 11.3], "HSE06-D3(BJ)": [8.7, 9.7, 10.5], "ωB97M-V": [9.8, 10.7, 11.3]}}}, "fastest_reaction_by_r²SCAN+rVV10_at_500_C": {"equation": "O–H* + PH₂(tBu) → O–PH(tBu)* + H₂", "sort": "exchange of its H with the face's O–H", "lengths_at_its_top_Å": {"O–H, parting": 0.97, "P–H, parting": 1.49, "H–H, forming": 2.16, "P–O, forming": 1.78}, "barrier_eV": {"r²SCAN+rVV10": 2.14, "rev-vdW-DF2": 2.09, "optB88-vdW": 2.17, "HSE06-D3(BJ)": 2.18, "ωB97M-V": 2.37, "spread": "0.28 eV (13%)"}, "top_eV": {"r²SCAN+rVV10": 1.13, "rev-vdW-DF2": 1.21, "optB88-vdW": 1.09, "HSE06-D3(BJ)": 0.95, "ωB97M-V": 1.3, "spread": "0.35 eV (31%)"}, "reaction_energy_with_the_by_product_in_the_gas_eV": {"r²SCAN+rVV10": 0.35, "rev-vdW-DF2": 0.38, "optB88-vdW": 0.22, "HSE06-D3(BJ)": 0.24, "ωB97M-V": 0.5, "spread": "0.28 eV (80%)"}, "the_same_with_the_product_settled_to_a_lower_form_which_the_rates_do_not_use_eV": {"r²SCAN+rVV10": -0.5, "rev-vdW-DF2": -0.44, "optB88-vdW": -0.64, "HSE06-D3(BJ)": -0.56, "ωB97M-V": -0.5, "spread": "0.20 eV (40%)"}, "desorption_barrier_of_the_by_product_eV": "The products lie under 0.1 eV higher apart than where the path ended, which may be a strained state.", "vibrations": "calculated and estimated", "log10_prefactor_per_second_at_500_C": 11.6}, "other_reactions": [{"equation": "PH₂(tBu) → C₄H₁₀P* + H*, by P–H scission, with the H going to the face's O", "doubts": ["Some of these results are doubtful; see the notes after them."], "r²SCAN+rVV10": {"top_eV": 0.04, "reaction_energy_eV": -0.2}, "notes_on_the_results": {"doubts": ["At 500 °C its product mostly falls back.", "Its reaction energy is that of a lower form of the product, to which no way was calculated."]}}, {"equation": "PH₂(tBu) → PH(tBu)* + H*", "doubts": ["Some of these results are doubtful; see the notes after them."], "r²SCAN+rVV10": {"top_eV": 0.94, "reaction_energy_eV": 0.69}, "notes_on_the_results": {"doubts": ["Its top is a constrained structure, and no saddle.", "At 500 °C its product mostly falls back."]}}]}}, "comparison": {"about": "These are calculated steps on ideal slabs, and no forecast of whether or where a film grows, even where the methods agree. A rule that we built on such steps called 22 of 50 published cases of selective deposition rightly (44%), where always saying “no selectivity” gets 25. What follows comes from the same states as the rates above. The precursor's uptake is how often an empty site gains it for at least a second. Where the bound molecule stays that long, every collision is assumed to count, less any that a calculated saddle before that state turns back. Otherwise it's the collisions times the chance of its likeliest reaction that leaves its central atom there. It has a range where a product can fall back or carry that atom off, or where the whole molecule, if it ignored its neighbours, would fill most sites but leaves within a second, as the further step that uses that state up takes a second or no time. Where r²SCAN+rVV10 has a by-product leave within that second, its calculated exit is the further step, and gives no range.", "log10_of_the_precursor's_uptake_on_bare Si_over_that_on_HfO₂": {"r²SCAN+rVV10": ["4.8 to 14.0", "2.7 to 13.3", "1.7 to 12.3"], "rev-vdW-DF2": ["3.2 to 15.1", "2.4 to 13.8", "2.1 to 12.8"], "optB88-vdW": ["3.5 to 14.2", "2.2 to 13.0", "2.0 to 12.1"], "HSE06-D3(BJ)": ["3.7 to 12.9", "1.8 to 12.1", "0.6 to 11.3"], "spread": [2.2, 1.7, 1.5]}, "at_500_C": "By r²SCAN+rVV10, on bare Si the precursor is taken up by reacting (PH₂(tBu) → PH(tBu)* + H*), at about 10^2 s⁻¹, or at about 10^4 s⁻¹ if that product, which can fall back, is used up at once. On bare Si that reaction may have an easier way than the one that is given, so the rate may be too low. On HfO₂ the precursor is taken up by reacting (O–H* + PH₂(tBu) → O–PH(tBu)* + H₂), at about 10^-9 s⁻¹, or at about 10^-1 s⁻¹ if the product of another path (PH₂(tBu) → C₄H₁₀P* + H*, by P–H scission, with the H going to the face's O), which can fall back, is used up at once. Its calculated uptake is at least tenfold faster on bare Si by all 4 methods."}, "run_times": {"about": "Measured hours of all the calculations that this pair draws on, most of which other records share. A card is a GPU.", "programs": ["dft", "dft", "PET-MAD-S 1.6.0", "simple-dftd3 1.7"], "r²SCAN+rVV10": {"core_hours": 388.82}, "rev-vdW-DF2": {"core_hours": 14.82}, "optB88-vdW": {"core_hours": 11.22}, "HSE06-D3(BJ)": {"core_hours": 78.57, "card_hours": 0.01}, "ωB97M-V": {"core_hours": 119.42, "card_hours": 0.01}, "searches, and other runs": {"core_hours": 228.18, "card_hours": 0.26}}}